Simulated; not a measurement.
{"formula": "Ca5TaN5", "space_group": "Pbcm", "property": "lattice thermal conductivity", "of": {"temperature_K": 600}, "method": {"name": "the phonons' Boltzmann equation with three-phonon, four-phonon and isotope scattering, and wave-like tunnelling between branches, on forces from r²SCAN", "program": "The DFT code, phono3py 4.13 and FourPhonon 1.3, with our own scripts for the force constants", "known_error": "In our test of r²SCAN near 300 K on 7 crystals with such strongly damped phonons, it was typically a factor of 1.4 from the measured value, and mostly too low."}, "notes": ["The crystal is taken as perfectly ordered, and any mixing of its elements on one kind of site, as in a solid solution, would usually lower the conductivity, and greatly if their masses differ widely.", "The conductivity is a mean over directions, for the perfect lattice as it is at 0 K, whether or not that survives to this temperature.", "The force constants were fitted to the forces in 36 randomly displaced supercells, with Born charges found by perturbation theory with r²SCAN.", "The strongest bonds set the cubic forces' share, which says little of a loosely held atom.", "The carriers' medians are weighted by the heat that each mode carries, and that of the free path needn't be the product of the other two. These medians follow whichever modes still carry the heat, so more scattering can raise them.", "Branches are counted from the lowest at each wavevector.", "The phonons' mesh has 105 wavevectors, and a listed mode's share of the heat is that of all its equivalent wavevectors together. The modes nearest Γ also stand for the longer waves that the mesh misses, so their shares, and those of the lowest frequencies, depend on the mesh.", "Tunnelling between branches is in the conductivity, and is left out of the shares of the heat and of the medians.", "An element's sites are numbered in the order in which the structure lists them.", "Wavevectors q are in the reciprocal axes of the conventional cell.", "The values leave out spin–orbit coupling.", "The remaining notes are on the crystal's structure and ground state.", "The gap in r²SCAN is typically 20 to 30% too narrow, by our tests."], "caution": "Some of these results are doubtful; see the notes after them.", "structure": {"cell": {"a": 6.134, "b": 16.931, "c": 6.88}, "sites": [["Ca", "4c", 0.0287, 0.25, 0], ["Ca", "4d", 0.177, 0.0806, 0.25], ["Ca", "4d", 0.4966, 0.2351, 0.25], ["Ca", "8e", 0.3099, 0.5798, 0.0059], ["Ta", "4d", 0.2601, 0.4066, 0.25], ["N", "4d", 0.0403, 0.9431, 0.25], ["N", "4d", 0.1517, 0.676, 0.25], ["N", "4d", 0.4635, 0.4935, 0.25], ["N", "8e", 0.3423, 0.1569, 0.5221]], "relaxed_in": "r²SCAN", "starting_structure": "a guess, made by putting other elements into another crystal's structure, and relaxing or resizing it with learned potentials"}, "values": {"conductivity_W_per_m_K": 2.3, "conductivity_by_axis_W_per_m_K": {"a": 2.1, "b": 2.1, "c": 2.7}, "isotopically_pure_conductivity_W_per_m_K": 2.3, "conductivity_in_100_nm_grains_W_per_m_K": 2.0, "conductivity_by_axis_within_one_100_nm_grain_W_per_m_K": {"a": 1.9, "b": 1.8, "c": 2.4}, "frequency_below_which_heat_is_carried_in_100_nm_grains_cm-1": {"50%": 71, "90%": 220}, "percent_of_heat_by_the_lowest_three_branches_in_100_nm_grains": 43, "lattice_thermal_diffusivity_mm2_per_s": 0.96, "isochoric_heat_capacity_MJ_per_m3_K": 2.4, "heat_carriers": {"median_free_path_nm": 14, "median_speed_km_per_s": 3.1, "median_lifetime_ps": 3.9, "percent_of_heat_capacity_that_carries_half_the_heat": 0.73}, "frequency_below_which_heat_is_carried_cm-1": {"50%": 65, "90%": 203}, "percent_of_heat_by_frequency_cm-1": {"0 to 50": 37, "50 to 100": 41, "100 to 150": 6, "150 to 200": 5, "200 to 250": 4, "250 to 300": 2, "over 300": 4}, "percent_of_heat_by_branch": {"1": 16, "2": 22, "3": 7, "4": 17, "5": 10, "6": 2, "7 to 132": 26}, "modes_that_carry_the_most_heat": [{"branch": 4, "at": "q = (0, 1/3, 0)", "equivalent_wavevectors": 2, "frequency_cm-1": 43, "speed_km_per_s": 6.2, "lifetime_ps": 15, "percent_of_heat": 6.1}, {"branch": 2, "at": "q = (1/7, 1/3, 0)", "equivalent_wavevectors": 4, "frequency_cm-1": 39, "speed_km_per_s": 3.9, "lifetime_ps": 13, "percent_of_heat": 4.2}, {"branch": 4, "at": "q = (0, 0, 1/5)", "equivalent_wavevectors": 2, "frequency_cm-1": 60, "speed_km_per_s": 5.8, "lifetime_ps": 6.7, "percent_of_heat": 3.6}, {"branch": 2, "at": "q = (0, 0, 1/5)", "equivalent_wavevectors": 2, "frequency_cm-1": 34, "speed_km_per_s": 3.5, "lifetime_ps": 14, "percent_of_heat": 2.9}, {"branch": 5, "at": "q = (1/7, 0, 1/5)", "equivalent_wavevectors": 4, "frequency_cm-1": 77, "speed_km_per_s": 5.1, "lifetime_ps": 4.0, "percent_of_heat": 2.4}, {"branch": 2, "at": "q = (1/7, 0, 0)", "equivalent_wavevectors": 2, "frequency_cm-1": 26, "speed_km_per_s": 3.2, "lifetime_ps": 19, "percent_of_heat": 2.4}, {"branch": 1, "at": "q = (1/7, 1/3, 0)", "equivalent_wavevectors": 4, "frequency_cm-1": 34, "speed_km_per_s": 3.3, "lifetime_ps": 10, "percent_of_heat": 2.3}, {"branch": 5, "at": "q = (0, 1/3, 1/5)", "equivalent_wavevectors": 4, "frequency_cm-1": 71, "speed_km_per_s": 4.8, "lifetime_ps": 4.0, "percent_of_heat": 2.2}], "heat_capacity_weighted_anharmonic_linewidth_percent_of_frequency": 4.3, "cubic_forces_at_classical_thermal_displacements_percent_of_harmonic": 20, "four_phonon_percent_of_heat_carrying_phonons_scattering": 8, "tunnelling_percent_of_conductivity": 30}, "ground_state": {"method": "r²SCAN", "program": "dft", "energy_above_hull_meV_per_atom": 0, "magnetic_order": "none"}, "notes_on_the_results": {"notes": ["The conductivity would be 6% higher without four-phonon scattering, and unchanged in the relaxation-time approximation.", "Our own correction for the longest sound waves, which phono3py's mesh samples poorly, gives 12% of the conductivity.", "The grains' walls are taken to scatter every phonon. The conductivity in grains includes 0.70 W/(m K) of tunnelling, which was calculated again with the walls' scattering added to the modes' widths. The values by axis within one grain include tunnelling.", "Tunnelling isn't calculated again for the mean values without four-phonon scattering and with one isotope of each element, but is held at 0.70 W/(m K).", "By the fitted force constants, the lowest optical mode at Γ is 42 cm⁻¹, moving the atoms mostly along a, with 44% of its kinetic energy on Ca (18% on Ca4 and 10% on Ca3), 40% on Ta and 16% on N; and the lowest mode of the waves that double the cell, at q = (0, 1/2, 0), is 26 cm⁻¹, moving the atoms mostly along a, with 44% of its kinetic energy on Ca (18% on Ca4), 40% on Ta and 15% on N. Under 40 cm⁻¹ the fit can be off by tens of cm⁻¹, and can hide a weak instability. A mode can be low because its atoms are heavy, so these shares needn't show which atom is held most loosely.", "At 600 K its phonons are strongly damped. Heat then also shifts their frequencies, which is left out, and can change the value by a third or more.", "A separate calculation of its harmonic spectrum, by frozen waves, found no imaginary mode at its own wavevectors."]}, "run_times": {"this_property": ["Drawing of randomly displaced supercells: 4 s on 4 vCPUs (Intel Xeon).", "r²SCAN single point, 40 runs: from 19 s (132 atoms, 4 k-points) to 2.9 min (220 atoms, 8 k-points) on 16 vCPUs, summing to 47 min.", "r²SCAN DFPT permittivity and Born charges with their ground state (44 atoms, 24 k-points, further k-points of its own for the field's response): 2.5 min on 16 vCPUs (Intel Xeon).", "phono3py and FourPhonon, phonon Boltzmann transport with three-phonon scattering and randomly sampled four-phonon processes, after a fit of force constants to given forces (44 atoms, 105 three-phonon q-points): 11 min on 16 vCPUs (Intel Xeon).", "Together these used 16 vCPU-hours."]}}